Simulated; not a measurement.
{"formula": "CuMg4O5", "space_group": "I4/mmm", "property": "magnetocrystalline anisotropy and orbital moments", "method": {"name": "r²SCAN with spin–orbit coupling, by second variation with a local stand-in for r²SCAN's exchange–correlation kernel in the spins' response", "program": "dft", "known_error": "On 20 ferromagnetic metals in our tests, given their measured structures and orders, it had the measured easy direction for 15 and the anisotropy constant within a factor of two for 10, but another order can reverse its sign."}, "notes": ["These values belong to the calculated collinear order, which may well not be the real one, and another order would have others.", "The finest k-mesh has 3,136 points, with 63 empty bands and a smearing of 0.1 eV.", "An element's sites are numbered as they come in the structure.", "The remaining notes are on the crystal's structure and ground state.", "r²SCAN+U can choose the wrong magnetic order, or give one to a crystal that really has none."], "caution": "The crystal's structure or ground state is in some doubt; see the notes after the results.", "structure": {"cell": {"a": 3.007, "c": 20.64}, "sites": [["Cu", "2a", 0, 0, 0], ["Mg", "4e", 0, 0, 0.1996], ["Mg", "4e", 0, 0, 0.4028], ["O", "2b", 0, 0, 0.5], ["O", "4e", 0, 0, 0.0987], ["O", "4e", 0, 0, 0.3007]], "relaxed_in": "r²SCAN+U (U = 3 eV on Cu)", "starting_structure": "a calculated one from the Materials Project"}, "values": {"anisotropy_constant_MJ_per_m3": null}, "ground_state": {"method": "r²SCAN+U", "program": "dft", "energy_above_hull_meV_per_atom": 42, "magnetic_order": "ferromagnetic", "kind_of_order_is_decided_in_this_method": false}, "notes_on_the_results": {"notes": ["None of the figures below is given as a value, since it is an oxide or a halide that comes out as a metal, which is often false and then spoils the anisotropy.", "Spin–orbit coupling is added to the collinear state by second variation. In r²SCAN the spin moments within atomic spheres are Cu 0.65, O1 0.21, O2 0.07 μB. This calculation leaves out the U, so its moments and gap differ from the ground state's. The net spin moment gives μ₀M = 0.12 T.", "The easy axis comes out as c. Spins at right angles to it, along a, cost 0.178 meV per magnetic atom more, so K = 0.305 MJ/m³, to within about 0.003 from the k-points and their smearing.", "Orbital moments within atomic spheres, in second variation, with the spins along c and then along a, and positive where parallel to the atom's spin: Cu 0.038 and 0.059; O1 −0.004 and −0.002 μB.", "The remaining notes are on the crystal's structure and ground state.", "Another structure of this formula, one from the Materials Project in space group C2/m, lies 15 meV per atom below the crystal.", "The magnetic order is undecided, since the lowest states are too close to rank with confidence.", "The Cu ions lie on a symmetry axis and, by a rough count from the net moment, may have their d level partly filled, and no run started from a Jahn–Teller distortion that alternates from ion to ion. So r²SCAN+U could have missed a gap that needs such a distortion, or an order of the orbitals or charges.", "The crystal comes out as a metal with its U, which suits insulators: a U favours moments, and an order of charges or orbitals that would open a gap can be missed."]}, "run_times": {"this_property": ["r²SCAN single point with force-theorem magnetic anisotropy (10 atoms, 392 k-points, spin-polarised): 32 s on 4 vCPUs (AMD EPYC).", "r²SCAN single point with force-theorem magnetic anisotropy (10 atoms, 392 k-points, 3,136-point k-mesh for the non-self-consistent bands, spin-polarised): 46 s on 16 vCPUs (AMD EPYC).", "pymatgen, Ewald sums of magnetic dipoles: 1 s on 4 vCPUs (Intel Xeon).", "Together these used 14 vCPU-minutes."]}}